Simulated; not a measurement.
{"series": "Capture at the levels of Br_O in α-Al₂O₃", "what_changes": "the charge", "about": "These values are gathered from the members' own records, and the series may have further members that aren't given here. A pair of members is compared in the methods that have both. The methods disagree on it if two put it in opposite orders, each by more than any stated margin, and it's otherwise too close to tell if one is within that margin. Signs are counted likewise. A percentage is null where the mean size is within the margin. Agreement between methods doesn't show that they're right.", "quantities": [{"quantity": "the level above the valence band, in eV", "methods_and_checks": ["DFT, in supercells of 120 to 224 sites, with the screened hybrid HSE06, r²SCAN with 1/ε∞ of exact exchange (DD-r²SCAN), the middle-range hybrid HISS and plain r²SCAN. Each has its own band edges and its own curves, along the line between the two charges' minima. A small v is a vacancy. HSE06's levels passed their lab check, missing 55 measured ones, mostly in Si, Ge and GaN, by 0.13 eV on average (10% of the gap), while HISS's and r²SCAN's failed it. HSE06's differences within a host missed by 0.14 eV, nearly their own mean size, its only three in oxides were about 0.4 eV too shallow, and no gate oxide or silicon nitride was checked."], "members": [{"member": "(+5/+4)", "note": "+4 is never the stable charge. Its own record has further notes. In Br_O(+5), Br has left its site. In Br_O(+4), Br has left its site.", "HSE06": 1.19, "DD-r²SCAN": 2.06, "HISS": 1.79, "r²SCAN": 0.27}, {"member": "(+4/+3)", "note": "+4 is never the stable charge. +3 is never the stable charge. Its own record has further notes. In Br_O(+4), Br has left its site.", "HSE06": 1.43, "DD-r²SCAN": 2.27, "HISS": 2.05, "r²SCAN": 0.47}, {"member": "(+3/+2)", "note": "+3 is never the stable charge. +2 is never the stable charge. Its own record has further notes. It's outside the gap in r²SCAN.", "HSE06": 0.65, "DD-r²SCAN": 1.7, "HISS": 1.15, "r²SCAN": -0.03}, {"member": "(+1/0)", "note": "0 is never the stable charge. Its own record has further notes. It's outside the gap in r²SCAN.", "HSE06": 8.0, "DD-r²SCAN": 9.1, "HISS": 8.78, "r²SCAN": 7.2}, {"member": "(0/-1)", "note": "0 is never the stable charge.", "HSE06": 7.23, "DD-r²SCAN": 8.57, "HISS": 8.07, "r²SCAN": 6.61}], "agreement": {"margin": 0.03, "all methods": {"on_each_member's_sign": {"disagree": 0}, "on_each_pair's_order": {"agree": 10, "disagree": 0}}, "DD-r²SCAN against HSE06": {"on_each_member's_sign": {"disagree": 0}, "on_each_pair's_order": {"agree": 10, "disagree": 0}, "mean_difference": 1.04, "mean_absolute_difference_as_percent_of_the_mean_size": 28.1, "mean_absolute_difference_in_changes_between_members_as_percent_of_their_mean_size": 5.9}, "HISS against HSE06": {"on_each_member's_sign": {"disagree": 0}, "on_each_pair's_order": {"agree": 10, "disagree": 0}, "mean_difference": 0.668, "mean_absolute_difference_as_percent_of_the_mean_size": 18.1, "mean_absolute_difference_in_changes_between_members_as_percent_of_their_mean_size": 4.1}, "r²SCAN against HSE06": {"on_each_member's_sign": {"disagree": 0}, "on_each_pair's_order": {"agree": 10, "disagree": 0}, "mean_difference": -0.796, "mean_absolute_difference_as_percent_of_the_mean_size": 21.5, "mean_absolute_difference_in_changes_between_members_as_percent_of_their_mean_size": 4.4}}}, {"quantity": "the mean of the two charges' relaxation energies, in eV", "methods_and_checks": ["DFT, in supercells of 120 to 224 sites, with the screened hybrid HSE06, r²SCAN with 1/ε∞ of exact exchange (DD-r²SCAN), the middle-range hybrid HISS and plain r²SCAN. Each has its own band edges and its own curves, along the line between the two charges' minima. A small v is a vacancy. These missed their lab check: 20 in HSE06, mostly in GaN, were too large by 0.17 eV on average (53% of their mean), as an offset and not a factor, though changes within a host were good to 28%."], "members": [{"member": "(+5/+4)", "note": "+4 is never the stable charge. Its own record has further notes. In Br_O(+5), Br has left its site. In Br_O(+4), Br has left its site.", "HSE06": 2.19, "DD-r²SCAN": 2.46, "HISS": 2.47, "r²SCAN": 1.91}, {"member": "(+4/+3)", "note": "+4 is never the stable charge. +3 is never the stable charge. Its own record has further notes. In Br_O(+4), Br has left its site.", "HSE06": 2.2, "DD-r²SCAN": 2.43, "HISS": 2.48, "r²SCAN": 1.9}, {"member": "(+3/+2)", "note": "+3 is never the stable charge. +2 is never the stable charge. Its own record has further notes. r²SCAN's rests on an extended curve.", "HSE06": 1.27, "DD-r²SCAN": 1.63, "HISS": 1.6, "r²SCAN": 0.93}, {"member": "(+1/0)", "note": "0 is never the stable charge. Its own record has further notes. HSE06's, DD-r²SCAN's, HISS's and r²SCAN's rest on an extended curve."}, {"member": "(0/-1)", "note": "0 is never the stable charge. r²SCAN's rests on an extended curve.", "HSE06": 1.68, "DD-r²SCAN": 1.89, "HISS": 1.95, "r²SCAN": 1.61}]}, {"quantity": "the classical barrier to capturing an electron, in eV, where the level is in the gap and the curves give one under 2.5", "methods_and_checks": ["DFT, in supercells of 120 to 224 sites, with the screened hybrid HSE06, r²SCAN with 1/ε∞ of exact exchange (DD-r²SCAN), the middle-range hybrid HISS and plain r²SCAN. Each has its own band edges and its own curves, along the line between the two charges' minima. A small v is a vacancy. These missed their lab check: half of 16 in HSE06 were 0.12 to 2.3 eV where the measured activation energy is under 0.09, so a high one doesn't show that the real capture is slow."], "members": [{"member": "(+5/+4)", "note": "+4 is never the stable charge. Its own record has further notes. In Br_O(+5), Br has left its site. In Br_O(+4), Br has left its site. HSE06's is over 2.5."}, {"member": "(+4/+3)", "note": "+4 is never the stable charge. +3 is never the stable charge. Its own record has further notes. In Br_O(+4), Br has left its site. HSE06's is over 2.5."}, {"member": "(+3/+2)", "note": "+3 is never the stable charge. +2 is never the stable charge. Its own record has further notes. HSE06's is over 2.5. In HSE06 the carrier moves to other atoms on the way to the conduction band, and the curves follow it."}, {"member": "(+1/0)", "note": "0 is never the stable charge. Its own record has further notes. HSE06's, DD-r²SCAN's and HISS's rest on an extended curve."}, {"member": "(0/-1)", "note": "0 is never the stable charge.", "HSE06": 0.09, "DD-r²SCAN": 0.01, "HISS": 0.04}]}, {"quantity": "the classical barrier to capturing a hole, in eV, where the level is in the gap and the curves give one under 2.5", "methods_and_checks": ["DFT, in supercells of 120 to 224 sites, with the screened hybrid HSE06, r²SCAN with 1/ε∞ of exact exchange (DD-r²SCAN), the middle-range hybrid HISS and plain r²SCAN. Each has its own band edges and its own curves, along the line between the two charges' minima. A small v is a vacancy. These missed their lab check: half of 16 in HSE06 were 0.12 to 2.3 eV where the measured activation energy is under 0.09, so a high one doesn't show that the real capture is slow."], "members": [{"member": "(+5/+4)", "note": "+4 is never the stable charge. Its own record has further notes. In Br_O(+5), Br has left its site. In Br_O(+4), Br has left its site.", "DD-r²SCAN": 0.03, "HISS": 0.07}, {"member": "(+4/+3)", "note": "+4 is never the stable charge. +3 is never the stable charge. Its own record has further notes. In Br_O(+4), Br has left its site.", "HSE06": 0.08, "DD-r²SCAN": 0.0, "HISS": 0.03}, {"member": "(+3/+2)", "note": "+3 is never the stable charge. +2 is never the stable charge. Its own record has further notes. DD-r²SCAN's rests on an extended curve.", "HSE06": 0.09, "DD-r²SCAN": 0.01, "HISS": 0.03}, {"member": "(+1/0)", "note": "0 is never the stable charge. Its own record has further notes. HSE06's is over 2.5."}, {"member": "(0/-1)", "note": "0 is never the stable charge. HSE06's is over 2.5."}]}]}